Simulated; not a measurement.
{"formula": "K3Zn2MnF9", "space_group": "P4/mmm", "property": "Bader charges", "method": {"name": "r²SCAN+U (U = 1.7 eV on Mn), with Bader's analysis of the density", "program": "our DFT code", "known_error": "In our tests on over 100 crystals, our DFT code's and VASP's mean charges of an element differed by 0.01 e in the median, and by about 0.3 e at most, in perchlorates, where our DFT code's match a calculation with all the electrons."}, "notes": ["A Bader charge is not an oxidation state: in a salt it's usually smaller, and in an alloy it also counts how the atoms share the space.", "Our own script averages the atoms' charges, and gives any maximum of the density on a bond between two like atoms of a non-metal or metalloid to those atoms.", "The remaining notes are on the crystal's structure and ground state.", "In our tests on five chlorides and bromides, the gap in r²SCAN with a U was up to 1.5 eV too narrow. We have tested no fluoride, whose gap may be several eV too narrow.", "r²SCAN+U can choose the wrong magnetic order, or give one to a crystal that really has none."], "structure": {"cell": {"a": 4.103, "c": 12.265}, "sites": [["K", "1a", 0, 0, 0], ["K", "2g", 0, 0, 0.3257], ["Zn", "2h", 0.5, 0.5, 0.1633], ["Mn", "1d", 0.5, 0.5, 0.5], ["F", "1c", 0.5, 0.5, 0], ["F", "2e", 0, 0.5, 0.5], ["F", "2h", 0.5, 0.5, 0.3258], ["F", "4i", 0, 0.5, 0.1633]], "relaxed_in": "r²SCAN+U (U = 1.7 eV on Mn)", "starting_structure": "a calculated one, made by putting other elements into a structure from the Materials Project or the Crystallography Open Database and relaxing it with the learned potential PET-OMat"}, "values": {"mean_charges_e": {"K": 0.9, "Zn": 1.51, "Mn": 1.64, "F": -0.82}, "mean_basin_volumes_Å3": {"K": 18.1, "Zn": 8.4, "Mn": 9.3, "F": 14.0}}, "ground_state": {"method": "r²SCAN+U", "program": "our DFT code", "energy_above_hull_meV_per_atom": 3, "magnetic_order": "antiferromagnetic"}, "run_times": {"this_property": ["Our DFT code, r²SCAN+U single point with Bader charges (30 atoms, 100 k-points, spin-polarised): 64 s on 16 vCPUs (Intel Xeon)."]}}